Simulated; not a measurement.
{"fragment": "CH3CH2C", "formula": "C3H5", "face": "Mo₃Si(110)", "about": "Part of a network of reactions for the thermal atomic layer deposition of Mo3Si on itself. The slab was cut from the crystal at rev-vdW-DF2's lattice (a = 4.891 Å), and is 6.7 Å thick, with its lowest 44% of atoms held and Si outermost. In rev-vdW-DF2 it had the lowest surface energy of 15 endings of 5 low-index faces that aren't polar, each in its smallest cell, at chemical potentials midway between those of the film's equilibria with its two neighbouring solids. In rev-vdW-DF2's tests of this slab with Cl, CO and an adatom, a finer k-mesh than the energies' moved an energy of adsorption by up to 0.008 eV (0.5%), a wider cell (where the site was the same) by 0.005 eV (0.3%), and more held layers by 0.05 eV (3.1%), where the percentages are of those energies' mean size.", "method": "Plane-wave PAW DFT. rev-vdW-DF2 made the structures and vibrations, from starts that learned potentials proposed, and r²SCAN+rVV10, optB88-vdW and RPBE are single points on those structures. optB88-vdW is close kin to rev-vdW-DF2, so their agreement shows little, and RPBE has no dispersion, so it binds large fragments too weakly. A star marks what is adsorbed. Each fragment is alone in its cell on a clean face, where a film that grows is crowded and rough. Energies are electronic, with no zero-point energy unless they say so. The slab is Mo48Si24, with its lowest 32 atoms held, in a cell of 1.35 nm² by 25 Å, with a dipole correction. Its k-mesh is 2×2 shifted for structures and 3×3 shifted for energies, which are extrapolated from a Gaussian smearing of 0.2 eV. Each energy had a search for lower electronic states. rev-vdW-DF2's also tested for a magnet, and the other methods have spin only where it found one. Free molecules and solids were relaxed in rev-vdW-DF2 too, in cells and meshes of their own, and each method has one cutoff for them and the slab. Atoms count as bonded within 1.22 times the sum of their covalent radii plus 0.1 Å, and hollows of different stacking aren't told apart. Wavenumbers are with the slab held still, so by the reduced mass the stretch of a bond to one of its atoms is too low, by up to about half where that atom is much the lighter.", "search": "The learned potential PET-MAD relaxed 112 starts, which were made by docking it at random sites. It then tried 64 changes to the lowest. Another learned potential relaxed 144 more starts. DFT relaxed 5 of the proposed structures.", "known_errors": ["Against 9 binding energies of H, O and small molecules on Ru, Rh and Ir, derived from measurements, the mean absolute error was 0.33 eV (29% of the mean size) in rev-vdW-DF2, 0.49 (43%) in r²SCAN+rVV10, 0.33 (29%) in optB88-vdW and 0.29 (25%) in RPBE. In rev-vdW-DF2, all of them were too strong. RPBE's error is mostly that of NH₃ and two alkanes, which it binds too weakly or not at all. In rev-vdW-DF2, 7 differences between them of over 0.2 eV (0.61 on average) were 25% off, and 100% had the right sign. So rev-vdW-DF2 missed our pass mark (0.2 eV and 25%, with differences under 50% off and 85% right in sign). Trends between faces are barely tested. No measured case had a halogen, a precursor or a large ligand, or was on Mo or a compound.", "A random 75 early fragments were searched again, about three times as hard and from another seed. In rev-vdW-DF2 that found a state over 0.1 eV lower (3% of a mean formation energy) in 6 of them, by at most 0.8 eV. The larger ones among them had had about 50 to 65 starts on PET-MAD, where later ones have 112."], "formation_energy_eV": {"reaction": "3 CH4(g) → CH3CH2C* + 3.5 H2(g)", "rev-vdW-DF2": 2.31, "r²SCAN+rVV10": 2.68, "optB88-vdW": 2.31, "RPBE": 3.22, "range": "0.91 eV, 35% of their mean size (0.37 eV without RPBE)", "signs": "agree"}, "in_rev-vdW-DF2": {"bonded": "C to 2 Mo and 1 Si", "bonds_to_the_slab_Å": {"C1–Si(s)": [1.92], "C1–Mo(s)": [2.12, 2.21]}, "own_bonds_Å": {"C1–C2": 1.51, "C2–H3": 1.11, "C2–H4": 1.11, "C2–C5": 1.53, "C5–H6": 1.1, "C5–H7": 1.1, "C5–H8": 1.1}, "bader_charge_e": -1.1, "bader_charges_e": {"C1": -1.18, "C2": 0.08, "H3": -0.0, "H4": 0.0, "C5": 0.03, "H6": -0.01, "H7": -0.0, "H8": -0.01}, "work_function_eV": {"clean": 4.7, "with_it": 4.55}, "d_band_centre_of_the_bonded_atoms_when_clean_eV": -0.28, "largest_move_of_a_slab_atom_Å": 0.11, "wavenumbers_cm-1": "53 79 148 182 242 333 354 479 753 910 1030 1035 1085 1230 1270 1352 1406 1436 1441 2885 2917 2929 2994 3008", "poses_and_their_eV_above_it_on_the_structures_mesh": [["C to 2 Mo and 1 Si", 0.0], ["C to 2 Mo and 1 Si", 0.02]], "structure_Å": "C1 0.00 0.00 0.94; C2 -0.02 -0.18 2.44; H3 0.04 -1.26 2.66; H4 -1.00 0.15 2.84; C5 1.11 0.56 3.16; H6 1.04 1.64 2.99; H7 1.07 0.38 4.24; H8 2.09 0.22 2.79; Mo(s) -1.55 -0.54 -0.54; Mo(s) 1.47 -0.31 -0.55; Si(s) -0.12 1.70 0.05"}, "run_times": ["a search for a fragment's poses with the learned potential PET-MAD (80 atoms): 338 s on 16 vCPUs (AMD EPYC).", "relaxations with a learned potential, and not DFT (80 atoms): 20 s on one shared H100.", "rev-vdW-DF2 relaxation of a slab, 6 runs (72 to 80 atoms): 31 to 173 s each on 16 vCPUs (AMD EPYC).", "rev-vdW-DF2 single point on a slab, with a search for lower electronic states, 3 runs (72 to 80 atoms): 15 to 387 s each on 16 vCPUs (AMD EPYC).", "r²SCAN+rVV10 single point on a slab, with a search for lower electronic states, 2 runs (72 to 80 atoms): 108 to 195 s each on 16 vCPUs (AMD EPYC).", "optB88-vdW single point on a slab, with a search for lower electronic states, 2 runs (72 to 80 atoms): 43 to 59 s each on 16 vCPUs (AMD EPYC).", "RPBE single point on a slab, with a search for lower electronic states, 2 runs (72 to 80 atoms): 32 to 35 s each on 16 vCPUs (AMD EPYC).", "rev-vdW-DF2 force constants of an adsorbate by finite differences in the DFT code, 2 runs (80 atoms): 563 to 933 s each on 16 vCPUs (Intel Xeon)."]}